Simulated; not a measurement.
{"formula": "Be2Ge2AsP3", "space_group": "C2", "property": "piezoelectric response", "method": {"name": "r²SCAN, from the Berry phases and stresses of strained cells, the Born charges and the vibrations at Γ, at 0 K", "program": "dft", "known_error": "In our tests of r²SCAN on three crystals like wurtzite, d₃₃ was 2 to 20% from the measured one, and a soft crystal's coefficients, or those whose electrons' and atoms' parts largely cancel, can be much further off."}, "notes": ["The coefficients are the independent ones of one domain, in Voigt's notation, with x along a and y in the plane of a and b. e is for a held strain, and d for a free crystal."], "caution": "Some of these results are doubtful; see the notes after them.", "values": {"largest_longitudinal_e_C_per_m2": 0.18, "largest_longitudinal_d_pC_per_N": 1.1, "largest_shear_d_pC_per_N": 1.8, "size_of_hydrostatic_d_pC_per_N": 0.4, "largest_longitudinal_g_mV_m_per_N": 11.0, "largest_thickness_coupling_k2_percent": 0.2, "largest_shear_thickness_coupling_k2_percent": 0.3, "largest_clamped_film_e31f_C_per_m2": 0.18, "largest_harvesting_figure_GPa": 0.3, "e_C_per_m2": {"e14": 0.07, "e16": -0.12, "e21": -0.15, "e22": -0.02, "e23": 0.07, "e25": 0.09, "e34": 0.11, "e36": 0.09}, "d_pC_per_N": {"d14": 0.9, "d16": -1.4, "d21": -0.8, "d22": 0.0, "d23": 0.5, "d25": 1.2, "d34": 1.3, "d36": 1.1}, "elastic_constants_GPa": {"C11": 177, "C12": 53.0, "C13": 34.0, "C22": 155, "C23": 54.3, "C33": 173, "C44": 81.8, "C55": 62.4, "C66": 81.3, "C15": -13.8, "C25": 0.0, "C35": 14.7, "C46": 0.0}}, "structure": {"cell": {"a": 11.738, "b": 5.235, "c": 5.241, "beta": 116.48}, "sites": [["Be", "4c", 0.1283, 0, 0.87], ["Ge", "4c", 0.1264, 0.513, 0.3815], ["As", "2a", 0, 0.2265, 0], ["P", "2b", 0, 0.7838, 0.5], ["P", "4c", 0.25, 0.2572, 0.7739]], "relaxed_in": "r²SCAN", "starting_structure": "a calculated one from the Open Quantum Materials Database"}, "ground_state": {"method": "r²SCAN", "program": "dft", "energy_above_hull_meV_per_atom": 4, "magnetic_order": "none"}, "notes_on_the_results": {"notes": ["The longitudinal e is largest in size along (x, y, z) = (−0.76, 0.59, 0.26), at −0.18 C/m². Of that, −0.61 comes from the electrons with the atoms held, and +0.43 from the atoms' shifts.", "A plate's most nearly longitudinal thickness vibration has a coupling k² of up to 0.2%, with the plate's normal along (x, y, z) = (−0.76, 0.60, 0.26). Along it, the static permittivity with the cell held is 11.1, and the stiffness against stretching is 196 GPa. A shear thickness vibration's k² is up to 0.3%, with the normal along (x, y, z) = (−0.31, 0.71, 0.64). Its motion is along (x, y, z) = (0.90, 0.00, 0.43), with an e of 0.15 C/m² in size and a stiffness at zero field of 81.3 GPa. The static permittivity along that normal is 11.0.", "In a film that its substrate holds in the plane, the transverse coefficient e₃₁,f, which is the charge on its faces for a stretch in the plane, is up to 0.18 C/m² in size, with the film's normal along b. With that normal, e₃₁,f is −0.18 C/m² for a stretch along (x, y, z) = (0.94, 0.00, −0.34), against +0.11 for one across that. Of the −0.18, −0.51 comes from the electrons with the atoms held, and +0.33 from the atoms' shifts. The harvesting figure e₃₁,f²/ε is up to 0.3 GPa, with the normal along b, where the film's relative permittivity is 11.1.", "In size, the largest longitudinal d is 1.1 pC/N, along (x, y, z) = (−0.77, 0.58, 0.26). The largest voltage coefficient g of a plate with electrodes on its faces, which is d over the free crystal's permittivity, both along its normal, is 11.0 mV m/N, along (x, y, z) = (−0.77, 0.58, 0.27). The largest shear coefficient of any cut is 1.8 pC/N in size, with the field along c, which is (x, y, z) = (−0.45, 0.00, 0.90), and the shear in the plane normal to the field. The hydrostatic coefficient, which is the polarisation that an equal pressure on all sides gives, is 0.4 pC/N in size. For a field along the polar axis, in whichever sense gives the larger result, the least of the three principal strain coefficients is −0.7 pC/N. That is no further from zero than its error of 0.8 pC/N, so its sign isn't settled.", "The electrons' and the atoms' parts largely cancel, so e and the figures that follow from it are rough.", "The remaining notes are on the crystal's structure and ground state.", "At its size, the gap in r²SCAN is typically 20 to 40% too narrow, by our tests, and can be under half the real one."]}, "run_times": {"this_property": ["r²SCAN DFPT Γ-point phonons, permittivity and Born charges with their ground state (8 atoms, 147 k-points, 256-point k-mesh for the field's response in a reduced basis): 4.5 min on 16 vCPUs (AMD EPYC).", "r²SCAN single point with Berry-phase polarisation, 5 runs (8 atoms, 7×7×7 k-mesh): 23 to 24 s each on 4 vCPUs (AMD EPYC), summing to 2.0 min.", "r²SCAN single point with Berry-phase polarisation, 4 runs (8 atoms, 7×7×7 k-mesh): 16 to 19 s each on 16 vCPUs (AMD EPYC), summing to 68 s.", "Together these used 99 vCPU-minutes."]}}